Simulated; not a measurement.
{"formula": "NaHSO4·H2O", "space_group": "Cc", "property": "band gap under pressure", "method": {"name": "r²SCAN, from cells of slightly less and more volume with the shape and atoms relaxed, at 0 K", "program": "dft", "known_error": "In our tests of r²SCAN on nine mostly stiff crystals without moments, the gap's dE/d ln V was on average 1.0 eV from the measured one and its dE/dP 7 meV per GPa, though a soft crystal's error per GPa can be many times that."}, "notes": ["The remaining notes are on the crystal's structure and ground state.", "The gap in r²SCAN is typically 20 to 30% too narrow, by our tests."], "values": {"gap_slope_with_pressure_meV_per_GPa": 140, "gap_slope_with_log_volume_eV": -3.88, "least_direct_gap_slope_with_log_volume_eV": -3.88, "hydrostatic_bulk_modulus_GPa": 27.7}, "structure": {"cell": {"a": 7.78, "b": 7.724, "c": 7.972, "beta": 117.27}, "sites": [["Na", "4a", 0, 0.0269, 0], ["H", "4a", 0.0531, 0.2599, 0.2955], ["H", "4a", 0.342, 0.3016, 0.7125], ["H", "4a", 0.3827, 0.0402, 0.4963], ["S", "4a", 0.0174, 0.3818, 0.7487], ["O", "4a", 0.0895, 0.2417, 0.6767], ["O", "4a", 0.1592, 0.4815, 0.3383], ["O", "4a", 0.3399, 0.0321, 0.0749], ["O", "4a", 0.4291, 0.1797, 0.3651], ["O", "4a", 0.4729, 0.3433, 0.7513]], "relaxed_in": "r²SCAN", "starting_structure": "a measured one from the Crystallography Open Database"}, "ground_state": {"method": "r²SCAN", "program": "dft", "energy_above_hull_meV_per_atom": 0, "band_gap_eV": 6.25, "magnetic_order": "none"}, "notes_on_the_results": {"notes": ["With 2% less and more volume (steps of 0.02 in ln V), and the shape and atoms relaxed, the pressure changes by +0.59 and −0.52 GPa, which is a bulk modulus of 27.7 GPa. Each 1% of volume changes a by 0.24%, b by 0.24% and c by 0.39%, and the angles too.", "The r²SCAN gap changes by +79 meV when squeezed and by −77 meV when stretched, so dE/d ln V is −3.88 eV and dE/dP is 140.3 meV per GPa.", "The gap stays direct, so the least direct gap has nearly the same slope."]}, "run_times": {"this_property": ["r²SCAN relaxation in a fixed cell, 7 runs (20 atoms, 175 k-points): from 12 s (2 steps) to 35 s (8 steps) on 16 vCPUs (AMD EPYC), summing to 2.9 min.", "r²SCAN single point with band energies, 3 runs (20 atoms, 45 k-points, bands at 52 k-points): 7 to 9 s each on 16 vCPUs (AMD EPYC), summing to 25 s.", "Together these used 52 vCPU-minutes."]}}